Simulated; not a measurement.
{"title": "Selective deposition: RuO₄ [ruthenium tetroxide] on a layer of the inhibitor PhSH [benzenethiol] on bare TiN(100)", "layer": {"each_molecule_binds_by": "PhSH → C₆H₅S* + ½ H₂", "molecules_in_the_full_cell": 5, "molecules_per_nm2": 2.8, "note": "The layer is taken as given here, whether or not it would form and last at a process's temperature."}, "notation": "A star marks what is bound to the surface, and an inhibitor's group is written as its formula in square brackets.", "series": [{"series": "Selective deposition: RuO₄ [ruthenium tetroxide] on a layer of PhSH [benzenethiol] on each surface", "what_changes": "the surface"}, {"series": "Selective deposition: each precursor on a layer of PhSH [benzenethiol] on bare TiN(100)", "what_changes": "the precursor"}, {"series": "Selective deposition: RuO₄ [ruthenium tetroxide] on a layer of each inhibitor on bare TiN(100)", "what_changes": "the inhibitor"}], "method": {"slab": "The slab was cut from the bulk crystal, with 4 atomic layers. The lowest 2 are held at the bulk's places. Its pattern was then repeated in a wider cell. Learned potentials proposed the layer's packing. For this record DFT relaxed all but the 80 held atoms of the slab's 220 (Ti₈₀C₃₀H₂₅N₈₀S₅), in a periodic cell of 13.36 by 13.36 Å at 90° (1.78 nm²) that is 27.5 Å high. Those atoms and that height are the full layer's.", "dft": "Plane-wave PAW DFT, with a cutoff of 540 eV (around which the plane waves fade out), a 2×2 mesh of k-points shifted from Γ by 0.5 and 0.5 of a step, Gaussian smearing of 0.2 eV and a dipole correction. Each gas is one molecule in a box, at the same cutoff. Structures were converged on r²SCAN+rVV10's own forces, to 0.05 eV/Å, or at worst 0.1, unless a doubt says otherwise, by our optimiser, in which a learned potential only chooses the next point. Each energy is then a single point with a search for lower electronic states, magnetic ones included. The values in optB88-vdW and rev-vdW-DF2 are such single points on r²SCAN+rVV10's structures, and not those methods' own minima or saddles.", "search": "The structures were proposed by the potential PET-MAD (PET-MAD-S 1.6, learned from r²SCAN without spin), with D3(BJ) added. For binding, the whole precursor was dropped on the layer from up to 24 starts, and the lowest were briefly annealed with the layer. A reaction's own start counts as bound too, unless the potential's way in to it has a hump that would hinder it. A lower start behind such a hump is noted, or listed as a reaction if it binds by over 1.8 eV. Each search's energies count from the lowest, in DFT, of a few forms of the layer alone, among them any lower one that it had itself made. These reactions were searched, unless a note says otherwise: the sort that is fastest on the clean face and up to two others, at the roomiest places that the layer leaves, and the likeliest of a few sorts of attack on the inhibitor. For each, the precursor was lowered into the layer from up to 24 starts, held with its bonds half made, and annealed. The lowest structures were climbed to saddles, or scanned along those bonds. Where the top was low, the precursor was also drawn back out by stages, to look for a higher point on its way in. DFT then converged the best path's top and its products, but didn't follow the path between them. A saddle has a negative curvature in DFT along the reacting bonds, and may have soft unstable motions besides. Where none was reached, the top is a structure that springs held, without the springs' energy, which can lie above or below the true saddle. Where the way in has a top too, the values are for the one whose free energy at 500 K is estimated to be higher, and each rate takes whichever is higher by its own method and temperature. A second learned potential also annealed some of the best structures, and its structure is used where DFT found that clearly lower. A lower pose or path, or another reaction altogether, may exist.", "states": "All of these are r²SCAN+rVV10's, unless a key names another method. An atom's number is its place in the cell, and a bonded neighbour is any atom within about 1.3 times the sum of the covalent radii, which at a saddle can be a mere contact. Energies count from the surface before the step, with any arriving gas far away. The dipole is the whole cell's, and is positive where its positive end is on top. The room above a site is the mean distance to the inhibitors' nearest heavy atom from points 1.5, 3 and 4.5 Å above it, each counted up to 6 Å. Positions are those of the precursor and the atoms that hold it, with the vacuum along +z.", "rates": "Rates are by transition-state theory, from each named method's energies on r²SCAN+rVV10's structures, with a value for each temperature. The spread is the range of the methods' logarithms. rev-vdW-DF2 and optB88-vdW are close kin, so their agreement shows little. Gases are ideal, with their translation, rigid rotation, symmetry number and spin. Vibrations from the clean face are r²SCAN+rVV10's harmonic ones for the same sort of state without the inhibitor, so they leave out any entropy that crowding takes. Estimated vibrations come from a rule of ours, which turns a gas's rigid motions into soft vibrations and is fitted to calculated ones, so their prefactors are only typical ones. On 919 calculated states, most of them outside that fit, it misses the free energy's thermal part by 12% on average (about 13-fold in a rate at 280 °C), and by far more with bulky ligands, so it's shifted to match a like calculated state where there is one. Every site is taken to cover 0.2 nm², to match the calculated one, to ignore its neighbours and to trap each molecule that strikes it while it's empty. Desorption follows from that by detailed balance. “At once” marks a constant over kT/h, about 10¹³ s⁻¹, where this theory fails and no spread is given. A reaction's rate is how fast an unreacted site is converted for good, if that were its only reaction. A product can fall back until its by-product leaves, or until a further step uses it up, which is assumed to take a second. Only the time that a site spends unreacted is counted, so a rate can exceed that step's. The rate includes the wait for a molecule, so it can't exceed the collisions, and methods that all reach that limit may still differ on the barrier. Tunnelling, other conformers and a weakly bound molecule's free gliding are left out, so the spread isn't the whole error. These are single steps on an ideal face, and not rates of growth."}, "known_errors": ["This method's transition states missed our check against measurements: r²SCAN+rVV10 put 18 of 19, mostly of small molecules on silicon and metals, lower against the gas than experiments do, and was off by 0.38 eV on average (76% of their mean size, or 3.7 decades in a rate at 250 °C), and rev-vdW-DF2 by 0.30 eV (59%). A second check judged r²SCAN+rVV10's mean errors by pass marks that we fixed beforehand. Its measurements are mostly of small molecules, and its desorptions mostly of weakly bound ones, near 200 K. The 55 free-energy barriers to desorption from metals were 22% off, mostly too high, which passes, but is no better than guessing one value for all (rev-vdW-DF2 was 30% off, mostly too low, and misses). Without Au and Ag r²SCAN+rVV10's error is 32%, which would miss. The 31 on bare oxides and graphite were 18% off, which passes (rev-vdW-DF2 was 29% off, and misses). The 20 prefactors of desorption were 1.5 decades off, mostly too high, which only just passes, but is no better than guessing one value for all. The 16 free-energy barriers to a first reaction on metals were 26% off, mostly too low, which misses (rev-vdW-DF2 was 26% off, mostly too low, and misses). The 14 free-energy barriers to a layer's decomposition on metals were 51% off, mostly too high, which misses, and is no better than guessing one value for all (rev-vdW-DF2 was 50% off, and misses). The worst was four times too high, in a perfect layer that left its fragments no free site, and 3 more layers gave no value. The 10 chances that a precursor reacts at a collision were 4.2 decades off, too high in 8, which misses, and is no better than guessing one value for all (rev-vdW-DF2 was 4.0 decades off, too high in 8, and misses). About half of those references are our estimates from the dose that saturates a face, whereas the calculation is for its best site. The 12 chances that H₂ or CH₄ reacts at a collision with a metal were 1.6 decades off, too high in 12, which passes (rev-vdW-DF2 was 1.0 decades off, too high in 10, and passes). The 43 full layers' densities were 27% off, which misses. On metals the outcome was right for 42 of 43 molecules that react on heating, and 18 of 27 that leave whole, which misses. Another 5 of its slowest cases hadn't ended. No rate was checked for a precursor of Mo, Ru or Hf, on a native oxide, or for any precursor on a layer.", "The layer is one packing in a small periodic cell, on an ideal slab, and a missing molecule repeats in every cell. A real layer has a range of gaps, and boundaries and dirt, and can spread aside to make room. A co-reactant can also change it, as by hydrolysing a silane's remaining ligands. So these numbers don't say whether a real film grows. No barrier in a layer has been checked against a measurement.", "Forty cases on layers were searched again, from another seed and with twice the effort. In r²SCAN+rVV10, 76 bound states moved by 0.06 eV on average (5% of the binding), and three were lower by 0.2 to 0.9 eV. 126 reactions' tops moved by 0.15 eV (13% of their mean distance from the gas's level): 12 were lower by 0.2 to 1.3 eV, and 14 higher by 0.2 to 1.0. So the fastest rate at 250 °C moved over a hundredfold on 17 of 75 faces. Both searches share their potentials and their rules for sites, and can miss the same path.", "Outside the rates, energies are electronic ones, extrapolated to no smearing, with no zero-point, thermal or entropy terms and no spin–orbit coupling. They hold for this slab and coverage, and the slab's size wasn't varied for this case.", "These are calculated steps on ideal slabs, and no forecast of whether or where a film grows, even where the methods agree. A rule that we built on such steps called 22 of 50 published cases of selective deposition rightly (44%), where always saying “no selectivity” gets 25."], "on_the_layer_with_one_molecule_missing": {"the_layer_alone": {"room_above_the_roomiest_site_Å": 3.4, "work_function_eV": 3.97, "dipole_e_Å": -1.45}, "binding": {"notes_on_the_results": {"doubts": ["No sound bound state of the whole precursor was found, but a pose reacted as DFT relaxed it."]}}, "reactions": [{"sort": "scission of its Ru–O bond", "equation": "RuO₄ → RuO₃* + O*", "outcome": "DFT relaxed its product. The learned potential's path was highest only beyond that.", "doubts": ["Some of these results are doubtful; see the notes after them."], "values": [{"quantity": "reaction energy with all the products on the surface, from the layer and the gas apart", "eV": {"r²SCAN+rVV10": -7.92, "optB88-vdW": -7.0, "rev-vdW-DF2": -6.6}, "agreement": "The slab's 3 methods with dispersion agree on the sign, and span 1.32 eV, or 17% of r²SCAN+rVV10's value."}], "states": [{"state": "the products on the surface", "energy_eV": -7.92, "lengths_Å": {"Ru209–O210": 2.05, "Ru209–Ti132": 2.58, "O210–Ti121": 1.74}, "height_of_its_Ru_above_the_undisturbed_layer's_highest_heavy_atom_Å": -1.5, "bonded_neighbours_Å": {"Ti121": "O210 1.74, N157 2.09, N156 2.16, N151 2.18, N150 2.21, N101 2.45", "Ti132": "O213 1.76, N155 2.12, N149 2.17, N156 2.18, N150 2.19, N112 2.46", "Ru209": "N150 1.98, O213 2.02, O212 2.04, O210 2.05, O211 2.06", "O210": "Ti121 1.74, Ru209 2.05"}, "bader_charges_e": {"Ti121": 2.02, "Ti132": 1.99, "Ru209": 1.26, "O210": -1.0}, "work_function_eV": 4.3, "dipole_e_Å": -1.76}], "positions_Å": {"the products on the surface": "N101 0.00 0.00 10.24; N112 -2.67 -1.34 10.24; Ti121 0.06 -0.04 12.69; Ti127 -4.08 1.33 12.71; Ti132 -2.68 -1.38 12.69; Ti133 -1.34 2.75 12.66; N149 -4.71 -0.69 12.31; N150 -2.00 0.67 12.31; N151 0.68 2.01 12.30; N155 -3.33 -3.37 12.36; N156 -0.64 -2.04 12.32; N157 2.03 -0.68 12.39; Ru209 -2.08 0.57 14.29; O210 -0.12 -0.02 14.42; O211 -1.44 2.52 14.38; O212 -4.01 1.22 14.45; O213 -2.69 -1.36 14.45"}, "notes_on_the_results": {"doubts": ["No top was located before its product, and none is given. A constrained structure beyond that product stands in for one in its rates, which would be about the same without it.", "The search moved inhibitors by up to 2.0 Å across the face, and the energies include that. No barrier to those moves was calculated, so the layer may block more than this shows.", "Bonds that the equation doesn't show have changed in the products on the surface (Ru209–O211 and Ru209–O212 parted), and its energy includes that."]}}, {"sort": "the reaction of a pose as DFT relaxed it", "equation": "RuO₄ → its products* (Ru–O parted)", "outcome": "A pose that the learned potential had reached from the gas, with springs keeping the precursor whole, reacted as DFT relaxed it. No barrier before that pose was searched for.", "doubts": ["Some of these results are doubtful; see the notes after them."], "values": [{"quantity": "reaction energy with all the products on the surface, from the layer and the gas apart", "eV": {"r²SCAN+rVV10": -7.87, "optB88-vdW": -6.98, "rev-vdW-DF2": -6.55}, "agreement": "The slab's 3 methods with dispersion agree on the sign, and span 1.32 eV, or 17% of r²SCAN+rVV10's value."}], "states": [{"state": "the products on the surface", "energy_eV": -7.87, "height_of_its_Ru_above_the_undisturbed_layer's_highest_heavy_atom_Å": -1.5, "bonded_neighbours_Å": {"Ru209": "N150 1.98, O210 2.01, O211 2.03, O212 2.05, O213 2.05"}, "bader_charges_e": {"Ru209": 1.26}, "work_function_eV": 4.37, "dipole_e_Å": -1.84}], "notes_on_the_results": {"doubts": ["The search moved inhibitors by up to 2.0 Å across the face, and the energies include that. No barrier to those moves was calculated, so the layer may block more than this shows."]}}], "not_searched": ["No further reaction was searched, since in the learned potential the precursor reacts freely with the face itself."], "rates": {"celsius": [150, 250, 350], "gas_pressure_Pa": 10, "log10_collisions_with_a_site_per_second": [4.3, 4.3, 4.2], "reactions": [{"equation": "RuO₄ → RuO₃* + O*", "note": "A constrained structure stands in for its transition state, so its rate is rough.", "vibrations": "from the clean face", "log10_chance_that_a_colliding_molecule_reacts_before_it_leaves": {"r²SCAN+rVV10": [0.0, 0.0, 0.0], "rev-vdW-DF2": [0.0, 0.0, 0.0], "optB88-vdW": [0.0, 0.0, 0.0], "spread": [0.0, 0.0, 0.0]}, "log10_rate_per_site_per_second_if_it_were_the_only_reaction": {"r²SCAN+rVV10": [4.3, 4.3, 4.2], "rev-vdW-DF2": [4.3, 4.3, 4.2], "optB88-vdW": [4.3, 4.3, 4.2], "spread": [0.0, 0.0, 0.0]}}, {"equation": "RuO₄ → its products* (Ru–O parted)", "note": "No barrier was found on the path to its product, so its rate is an upper limit.", "vibrations": "estimated", "log10_rate_per_site_per_second_if_it_were_the_only_reaction": {"r²SCAN+rVV10": [4.3, 4.3, 4.2], "rev-vdW-DF2": [4.3, 4.3, 4.2], "optB88-vdW": [4.3, 4.3, 4.2], "spread": [0.0, 0.0, 0.0]}}]}}, "run_times": ["annealing of the layer with the learned potential PET-MAD and D3(BJ), 2 runs (208 to 220 atoms): 441 to 532 s each on 16 vCPUs (AMD EPYC, Intel Xeon).", "search for the precursor's poses on the layer with the learned potential PET-MAD and D3(BJ), 2 runs (213 to 225 atoms): 1,270 to 1,342 s each on 16 vCPUs (AMD EPYC).", "search for the precursor's reaction in the layer with the learned potential PET-MAD and D3(BJ), 2 runs (213 to 225 atoms): 4,179 to 4,663 s each on 16 vCPUs (AMD EPYC).", "r²SCAN+rVV10 relaxation of a molecule in the DFT code, with the learned potential PET-MAD choosing the steps (5 atoms): 27 s on 8 vCPUs (AMD EPYC).", "r²SCAN+rVV10 single point of a molecule in the DFT code, with a search for lower electronic states (5 atoms): 35 s on 8 vCPUs (AMD EPYC).", "r²SCAN+rVV10 relaxation, with the learned potential PET-MAD choosing the steps, 11 runs (208 to 225 atoms): 125 to 1,074 s each on 16 vCPUs (AMD EPYC, Intel Xeon).", "anneals by molecular dynamics, and relaxations with a learned potential, and not DFT, 2 runs (213 to 225 atoms): 162 to 165 s each on one shared H100.", "a run of the DFT code that needed more memory (220 atoms): 1,206 s on 16 vCPUs (AMD EPYC).", "r²SCAN+rVV10 single point, with a search for lower electronic states, 2 runs (220 to 225 atoms): 603 to 921 s each on 32 vCPUs (AMD EPYC).", "r²SCAN+rVV10 single point, with a search for lower electronic states, 5 runs (208 to 225 atoms): 896 to 6,238 s each on 16 vCPUs (AMD EPYC, Intel Xeon).", "r²SCAN+rVV10 relaxation, with the learned potential PET-MAD choosing the steps (225 atoms): 596 s on 32 vCPUs (Intel Xeon).", "rev-vdW-DF2 single point, with a search for lower electronic states, 5 runs (208 to 220 atoms): 349 to 2,058 s each on 16 vCPUs (AMD EPYC, Intel Xeon).", "optB88-vdW single point, with a search for lower electronic states, 5 runs (208 to 220 atoms): 623 to 1,718 s each on 16 vCPUs (AMD EPYC, Intel Xeon).", "rev-vdW-DF2 single point of a molecule in the DFT code, with a search for lower electronic states (5 atoms): 14 s on 8 vCPUs (AMD EPYC).", "optB88-vdW single point of a molecule in the DFT code, with a search for lower electronic states (5 atoms): 13 s on 8 vCPUs (AMD EPYC).", "r²SCAN+rVV10 held relaxation, with the learned potential PET-MAD choosing the steps (213 atoms): 451 s on 16 vCPUs (AMD EPYC)."]}